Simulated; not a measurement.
{"formula": "CaAg2F8", "space_group": "I422", "property": "Raman spectrum", "method": {"name": "harmonic modes at Γ, from force constants, Born charges and Raman tensors by perturbation theory in r²SCAN, with Placzek's formula for a powder's areas at 532 nm and 300 K, off resonance", "program": "The DFT code, with our own scripts for the modes, their symmetries and their areas", "known_error": "In our tests on 40 insulators, half of 110 measured Raman lines were met within 1.4%, and nine in ten within 7%; the line of largest area was the one that is measured strongest in 8 of 10 crystals (whose spectra we took from memory), and no efficiency was set against a measured one."}, "notes": ["Strongest means of largest area. Widths aren't calculated, and a narrow line may stand taller.", "Only a few kinds of bond are examined in naming a mode's motion, so it may also stretch others.", "Stability away from Γ wasn't calculated.", "The remaining notes are on the crystal's structure and ground state.", "In our tests on oxides and fluorides of Cu or Ag that is beyond divalent, the gap in r²SCAN was typically 45 to 65% narrower than HSE06's, which may itself be too wide."], "caution": "Some of these results are doubtful; see the notes after them.", "structure": {"cell": {"a": 5.5, "c": 10.569}, "sites": [["Ag", "4d", 0, 0.5, 0.25], ["Ca", "2a", 0, 0, 0], ["F", "16k", 0.1873, 0.3293, 0.6243]], "relaxed_in": "r²SCAN", "starting_structure": "a calculated one from the Open Quantum Materials Database"}, "values": {"lines_allowed_by_symmetry": 18, "strongest_line_cm-1": 528, "strongest_line_percent_of_area": 51, "strongest_line_efficiency_1e-9_per_cm_per_sr": 680, "total_efficiency_1e-9_per_cm_per_sr": 1300, "lines": [{"frequency_cm-1": 48, "symmetry": "B1", "area_percent_of_strongest": null, "kinetic_energy_and_motion": "Ag 51%, F 49%; shifts AgF₄ groups"}, {"frequency_cm-1": 82, "symmetry": "E", "area_percent_of_strongest": 10, "kinetic_energy_and_motion": "F 98%; turns AgF₄ groups"}, {"frequency_cm-1": 118, "symmetry": "E", "area_percent_of_strongest": 1, "kinetic_energy_and_motion": "Ag 75%, F 24%; shifts AgF₄ groups"}, {"frequency_cm-1": 149, "symmetry": "B1", "area_percent_of_strongest": 10, "kinetic_energy_and_motion": "F 89%; turns AgF₄ groups"}, {"frequency_cm-1": 175, "symmetry": "E", "area_percent_of_strongest": 5, "kinetic_energy_and_motion": "F 80%; turns AgF₄ groups"}, {"frequency_cm-1": 194, "symmetry": "E", "area_percent_of_strongest": 7, "kinetic_energy_and_motion": "Ca 52%, F 33%, Ag 15%"}, {"frequency_cm-1": 197, "symmetry": "B2", "area_percent_of_strongest": "<1", "kinetic_energy_and_motion": "F 100%; bends AgF₄ groups"}, {"frequency_cm-1": 235, "symmetry": "A1", "area_percent_of_strongest": 13, "kinetic_energy_and_motion": "F 100%; bends AgF₄ groups"}, {"frequency_cm-1": 247, "symmetry": "B2", "area_percent_of_strongest": 6, "kinetic_energy_and_motion": "F 100%; bends AgF₄ groups"}, {"frequency_cm-1": 254, "symmetry": "E", "area_percent_of_strongest": "<1", "kinetic_energy_and_motion": "F 81%; bends AgF₄ groups"}, {"frequency_cm-1": 263, "symmetry": "B1", "area_percent_of_strongest": "<1", "kinetic_energy_and_motion": "F 87%; bends AgF₄ groups"}, {"frequency_cm-1": 280, "symmetry": "A1", "area_percent_of_strongest": 1, "kinetic_energy_and_motion": "F 100%; bends AgF₄ groups"}, {"frequency_cm-1": 285, "symmetry": "E", "area_percent_of_strongest": "<1", "kinetic_energy_and_motion": "F 74%, Ca 21%; bends AgF₄ groups"}, {"frequency_cm-1": 482, "symmetry": "E", "area_percent_of_strongest": 20, "kinetic_energy_and_motion": "F 100%; stretches Ag–F antisymmetrically"}, {"frequency_cm-1": 528, "symmetry": "A1", "area_percent_of_strongest": 100, "kinetic_energy_and_motion": "F 100%; stretches Ag–F symmetrically"}, {"frequency_cm-1": 535, "symmetry": "B2", "area_percent_of_strongest": 20, "kinetic_energy_and_motion": "F 100%; stretches Ag–F symmetrically"}, {"frequency_cm-1": 568, "symmetry": "B1", "area_percent_of_strongest": "<1", "kinetic_energy_and_motion": "F 74%, Ag 26%; stretches Ag–F antisymmetrically"}, {"frequency_cm-1": 572, "symmetry": "E", "area_percent_of_strongest": "<1", "kinetic_energy_and_motion": "F 72%, Ag 28%; stretches Ag–F antisymmetrically"}], "optical_modes_by_where_symmetry_allows_them": {"Raman": "3A1 + 4B1 + 3B2", "infrared": "4A2", "Raman and infrared": "8E"}, "mean_electronic_permittivity": 2.74}, "ground_state": {"method": "r²SCAN", "program": "dft", "energy_above_hull_meV_per_atom": 6, "magnetic_order": "none"}, "notes_on_the_results": {"notes": ["Its lines under 50 cm⁻¹ aren't counted among the strongest, in the shares or in the efficiencies. They lie close to the laser's own line, and their areas go nearly as the inverse square of an unsure frequency. As calculated, and in percent of the strongest line above 50 cm⁻¹, the area is 3 at 48 cm⁻¹.", "In the vibration at 528 cm⁻¹, with the largest move of an atom taken as 0.1 Å, the first-order changes of length include +0.10 Å for Ag–F (1.93 Å long) and −0.07 Å for Ca–F (2.36 Å long).", "With a least direct gap of only 1.87 eV in r²SCAN, the Raman strengths are rough, and in our test a gap of 1.2 eV gave ZnO the wrong strongest line. They grow fast as a gap narrows, so any error in the gap shows in them, and a laser of 2.33 eV that is near the real gap, or above it, gives other strengths, by resonance.", "Polar modes are given at their transverse frequencies, with only the Raman area that is scattered within about 15 cm⁻¹ of those. Their longitudinal and oblique waves scatter at other frequencies, up to 626 cm⁻¹, and are left out of the lines, the total and the shares.", "The remaining notes are on the crystal's structure and ground state.", "The crystal lies 6 meV per atom above another structure of this formula, one built by analogy with a form of HgAu₂F₈, in space group P4/mcc."]}, "run_times": {"this_property": ["r²SCAN DFPT Γ-point phonons, permittivity and Born charges with their ground state (11 atoms, 5×5×5 k-mesh, further k-points of its own for the field's response): 24 s on 16 vCPUs (AMD EPYC).", "r²SCAN DFPT Raman tensors and χ⁽²⁾ with their ground state (11 atoms, 4×4×4 k-mesh, further k-points of its own for the field's response): 61 s on 16 vCPUs (Intel Xeon).", "Together these used 23 vCPU-minutes."]}}